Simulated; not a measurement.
{"formula": "(H3O)CdCl3", "space_group": "Pnma", "property": "Bader charges", "method": {"name": "r²SCAN+rVV10, with Bader's analysis of the density", "program": "our DFT code", "known_error": "In our tests on over 100 crystals, our DFT code's and VASP's mean charges of an element differed by 0.01 e in the median, and by about 0.3 e at most, in perchlorates, where our DFT code's match a calculation with all the electrons."}, "notes": ["A Bader charge is not an oxidation state: in a salt it's usually smaller, and in an alloy it also counts how the atoms share the space.", "Our own script averages the atoms' charges, and gives any maximum of the density on a bond between two like atoms of a non-metal or metalloid to those atoms.", "The remaining notes are on the crystal's structure and ground state.", "The gap in r²SCAN+rVV10 is typically 20 to 30% too narrow, by our tests."], "caution": "The crystal's structure or ground state is in some doubt; see the notes after the results.", "values": {"mean_charges_e": {"Cd": 1.23, "O": -1.19, "H": 0.64, "Cl": -0.65}, "mean_basin_volumes_Å3": {"Cd": 16.4, "O": 17.4, "H": 1.7, "Cl": 30.9}}, "structure": {"cell": {"a": 8.803, "b": 4.044, "c": 14.829}, "sites": [["Cd", "4c", 0.2025, 0.25, 0.026], ["O", "4c", 0.4505, 0.25, 0.799], ["H", "4c", 0.4374, 0.25, 0.7321], ["H", "8d", 0.0197, 0.0546, 0.6883], ["Cl", "4c", -0.0153, 0.25, 0.9031], ["Cl", "4c", 0.1566, 0.25, 0.4635], ["Cl", "4c", 0.3108, 0.25, 0.1891]], "relaxed_in": "r²SCAN+rVV10", "starting_structure": "a calculated one from the Materials Project"}, "ground_state": {"method": "r²SCAN+rVV10", "program": "our DFT code", "energy_above_hull_meV_per_atom": 26, "magnetic_order": "none"}, "notes_on_the_results": {"notes": ["The remaining notes are on the crystal's structure and ground state.", "The crystal's relaxation moved far from the starting structure."]}, "run_times": {"this_property": ["Our DFT code, r²SCAN+rVV10 single point with Bader charges (32 atoms, 84 k-points): 30 s on 16 vCPUs (AMD EPYC)."]}}